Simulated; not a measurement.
{"material": "amorphous SiO₂/largely crystalline HfO₂ with an oxide layer of 50% Ce and 50% Zr", "family": "dipole layers between amorphous silica and largely crystalline hafnia", "design": {"dopant": "Ce", "codopant": "Zr", "share": 50}, "added_cations_1e14_per_cm2": {"Ce": 3.63, "Zr": 3.63}, "method": "Learned potentials made this structure. NEP89 quenched the two films, and PET-MAD relaxed them, and then, with every mass set to 25 u, melted the middle of the stack at 5000 K, held it at 3200 K for 4.5 ps, cooled it to 1400 K in 9 ps and then to 100 K, and relaxed it. r²SCAN at 500 eV (PAW, Γ point, dipole correction) then relaxed it for up to 12 steps, towards 0.12 eV/Å. Atoms tagged 0 stayed where the potentials put them, and those tagged 2 moved as one body. The undoped stacks' and crystalline oxides' values were calculated beforehand in the DFT code, with the same PAW files. A threshold shift is the vacuum step of a blank, which is the same stack with a layer of HfO₂, less this stack's.", "check_against_measurements": "This method missed its check: for six elements, differences between mean shifts were 0.32 V off, where 0.25 was allowed and predicting no change gives 0.44. That supports a large change's direction, and not its size. The other quantities are unchecked. No measured shift was compared for Ce. No measured shift was compared for Zr.", "limits": "There is no silicon channel, gate metal or fixed charge, and the layer was put at the interface by hand. The potentials have no explicit long-range electrostatics. PET-MAD's energies favour large dipoles more than r²SCAN's do, so it probably exaggerates differences between layers. The slab's free faces can set its gap. The melt's height is fixed by an assumed volume for each oxide, which the added thickness mostly repeats.", "note": "This is one small glass. Its step scatters from glass to glass by 0.6 to 1.2 V, depending on the layer, so only the mean of many is a prediction. A state's shares are as the DFT code divides it among the atoms, and another division would give other shares.", "zero_of_the_shifts": "The blank only adds HfO₂ to HfO₂, which should shift nothing, yet its vacuum step lies 0.26 ± 0.05 V from that of the stack with no layer, for an unknown cause. So the zero of these shifts is unsure by about that much, and those from the blank were mostly more negative than the measured ones.", "threshold_shift_of_all_cells_V": {"mean": -0.404, "standard_error": 0.06, "cells": 124, "mean_from_the_stack_with_no_layer": -0.144}, "r2SCAN": {"vacuum_step_hafnia_less_silica_eV": -1.166, "slab_gap_eV": 1.143, "highest_filled_state_shares": {"O": 0.95, "Si": 0.0, "Hf": 0.05, "Ce": 0.0, "Zr": 0.0}, "lowest_empty_state_shares": {"O": 0.04, "Si": 0.0, "Hf": 0.0, "Ce": 0.96, "Zr": 0.0}, "threshold_shift_V": -0.11, "largest_force_left_eV_per_angstrom": 0.373, "dopants": {"Ce": {"effective_coordination_number": 5.56, "oxygen_bond_angstrom": 2.28, "share_of_its_oxygens_on_Si": 0.25, "share_of_its_oxygens_on_Hf": 0.55}, "Zr": {"effective_coordination_number": 4.94, "oxygen_bond_angstrom": 2.06, "share_of_its_oxygens_on_Si": 0.32, "share_of_its_oxygens_on_Hf": 0.47}}, "Si_O_Si_bridges": 42, "oxygens_on_one_Si": 12, "O_O_bonds": 0}, "structure_from_the_learned_potentials": {"cell_angstrom": [10.5, 10.5, 29.0], "elements": "O O O O O O Si O Si Si Si O O O O O Si Si Si O O O O O O Si Si Si O O O Si O O O O Si O O O O Si O O O O Si Si O O Si Si O O Si O O O O O Si Si Si Si O O O Si O O O Si O O Hf O O Hf Hf Hf O O O Hf O O O O Hf O O O Hf O O Hf O O O O Hf O Hf O O Hf O O O O O O Hf Hf Hf O Hf Hf O O O Hf Hf O Hf O O O Hf O Hf O O O O O O O O Hf Hf O O Hf O Ce Zr Ce O O Ce O O O Ce O O O O Zr O Zr O O O Zr O O", "tags": "010001100100101110101101100111011110100001101111011100001100000110101010222211121121122122122121222111221222211122111111122211121211212121222211111111111111111111111111", "positions_angstrom": [[2.609, 7.785, 8.076], [9.1, 5.852, 11.563], [5.663, 5.964, 8.293], [4.306, 8.141, 6.128], [8.296, 1.01, 5.964], [5.977, 2.368, 12.007], [8.15, 10.051, 11.1], [8.242, 5.737, 7.288], [5.286, 4.387, 8.227], [9.639, 4.316, 11.557], [10.488, 8.053, 6.242], [6.395, 3.799, 7.217], [3.516, 2.907, 11.613], [2.153, 3.563, 5.508], [4.964, 3.942, 9.749], [1.212, 9.69, 9.331], [3.52, 4.097, 10.493], [8.825, 5.439, 5.801], [1.286, 8.129, 8.919], [3.838, 4.085, 7.565], [3.185, 8.398, 15.338], [3.541, 8.202, 11.533], [0.274, 1.742, 5.797], [8.496, 3.242, 12.06], [1.895, 2.897, 14.772], [6.728, 1.001, 6.294], [0.624, 3.317, 6.042], [0.89, 10.224, 14.529], [7.7, 6.896, 9.594], [9.544, 0.094, 10.489], [6.477, 1.127, 7.922], [5.752, 0.232, 9.086], [0.475, 4.222, 12.46], [6.933, 10.098, 10.01], [7.84, 0.592, 12.316], [6.797, 8.0, 7.312], [0.789, 3.366, 9.179], [1.538, 8.068, 5.724], [9.853, 0.628, 7.992], [2.889, 5.972, 6.052], [6.051, 10.086, 5.871], [2.516, 6.976, 11.391], [0.952, 1.794, 9.567], [4.785, 4.361, 5.148], [4.758, 1.066, 10.056], [2.188, 4.034, 9.615], [4.597, 1.634, 11.59], [0.147, 0.408, 9.372], [9.567, 6.902, 5.504], [10.033, 3.959, 10.004], [2.993, 1.852, 15.386], [7.94, 6.939, 11.205], [9.976, 4.324, 5.472], [4.895, 9.647, 8.192], [7.15, 6.618, 8.105], [6.222, 2.207, 5.311], [1.839, 6.767, 12.843], [1.397, 7.179, 10.228], [7.487, 4.775, 5.038], [0.604, 3.731, 7.596], [3.409, 4.463, 6.031], [5.507, 8.925, 6.874], [6.265, 3.812, 5.597], [7.436, 2.148, 12.646], [1.427, 9.498, 13.207], [0.049, 7.833, 7.893], [4.424, 2.369, 14.881], [2.859, 7.511, 6.492], [8.338, 8.5, 11.56], [9.984, 9.557, 5.893], [7.889, 10.495, 16.032], [9.77, 0.587, 6.385], [8.892, 3.63, 21.947], [1.899, 8.881, 21.954], [7.142, 10.294, 22.433], [3.642, 1.235, 23.962], [0.143, 4.96, 20.32], [0.06, 0.823, 18.83], [1.991, 3.767, 19.891], [5.394, 2.382, 23.535], [4.193, 9.275, 18.045], [9.06, 4.823, 18.222], [3.647, 8.926, 23.913], [0.917, 3.568, 16.431], [9.774, 3.733, 15.43], [1.895, 6.159, 22.145], [7.145, 6.485, 23.957], [0.159, 7.622, 20.002], [7.144, 5.044, 22.431], [1.894, 3.631, 21.95], [1.463, 4.6, 18.121], [5.397, 3.628, 21.949], [3.643, 10.294, 22.436], [4.02, 5.754, 14.525], [8.894, 8.878, 21.951], [0.151, 6.212, 18.61], [0.145, 6.485, 23.959], [5.392, 0.907, 22.147], [7.144, 1.236, 23.957], [5.05, 6.895, 16.874], [5.952, 3.033, 16.06], [5.333, 8.571, 14.031], [8.893, 2.382, 23.532], [3.645, 3.676, 23.907], [3.72, 4.778, 20.312], [1.896, 7.63, 23.537], [1.894, 0.908, 22.146], [0.143, 1.236, 23.96], [3.646, 6.483, 23.958], [0.408, 2.485, 19.845], [7.018, 7.305, 19.703], [3.352, 2.371, 19.62], [0.144, 10.295, 22.435], [3.644, 5.044, 22.431], [8.728, 8.604, 19.827], [7.178, 9.965, 20.271], [3.769, 0.774, 18.424], [5.24, 3.459, 19.781], [7.098, 4.372, 20.154], [1.77, 7.344, 17.973], [3.701, 7.558, 20.007], [5.395, 7.631, 23.533], [1.894, 2.381, 23.535], [0.143, 8.927, 23.91], [5.332, 8.632, 19.762], [5.685, 1.542, 19.268], [8.577, 1.746, 19.277], [8.894, 0.906, 22.145], [2.085, 8.679, 19.73], [5.392, 8.879, 21.948], [7.204, 0.671, 18.2], [3.734, 10.142, 20.311], [5.395, 6.156, 22.142], [0.021, 10.062, 20.393], [7.141, 8.927, 23.907], [9.115, 9.929, 18.243], [7.144, 3.678, 23.909], [1.837, 10.397, 18.51], [0.141, 3.678, 23.906], [0.144, 5.046, 22.432], [8.895, 7.631, 23.536], [8.895, 6.158, 22.145], [7.44, 7.578, 15.714], [8.991, 3.592, 19.825], [2.806, 2.105, 16.992], [5.447, 9.194, 16.172], [3.416, 9.217, 13.255], [7.019, 5.995, 17.69], [9.075, 7.381, 17.935], [7.314, 2.344, 14.269], [6.044, 6.456, 14.177], [5.47, 4.036, 17.832], [10.47, 1.807, 17.013], [3.381, 5.537, 11.262], [2.214, 4.801, 13.54], [0.17, 9.182, 15.576], [10.306, 0.893, 14.316], [1.626, 5.432, 15.635], [6.69, 9.122, 17.945], [3.032, 6.794, 16.349], [6.687, 4.853, 15.624], [9.002, 1.903, 15.446], [2.419, 0.37, 15.012], [7.566, 2.336, 16.966], [6.691, 6.513, 12.143], [8.898, 8.842, 16.412], [4.111, 0.461, 12.563], [5.319, 0.87, 16.908]]}, "structure_after_r2SCAN": {"cell_angstrom": [10.5, 10.5, 29.0], "elements": "O O O O O O Si O Si Si Si O O O O O Si Si Si O O O O O O Si Si Si O O O Si O O O O Si O O O O Si O O O O Si Si O O Si Si O O Si O O O O O Si Si Si Si O O O Si O O O Si O O Hf O O Hf Hf Hf O O O Hf O O O O Hf O O O Hf O O Hf O O O O Hf O Hf O O Hf O O O O O O Hf Hf Hf O Hf Hf O O O Hf Hf O Hf O O O Hf O Hf O O O O O O O O Hf Hf O O Hf O Ce Zr Ce O O Ce O O O Ce O O O O Zr O Zr O O O Zr O O", "tags": "010001100100101110101101100111011110100001101111011100001100000110101010222211121121122122122121222111221222211122111111122211121211212121222211111111111111111111111111", "positions_angstrom": [[2.609, 7.785, 8.076], [9.108, 5.865, 11.571], [5.663, 5.964, 8.293], [4.306, 8.141, 6.128], [8.296, 1.01, 5.964], [6.044, 2.45, 11.908], [8.145, 10.036, 11.082], [8.242, 5.737, 7.288], [5.286, 4.387, 8.227], [9.671, 4.339, 11.511], [10.488, 8.053, 6.242], [6.395, 3.799, 7.217], [3.535, 2.877, 11.604], [2.153, 3.563, 5.508], [4.95, 3.972, 9.757], [1.224, 9.705, 9.31], [3.505, 4.089, 10.51], [8.825, 5.439, 5.801], [1.288, 8.14, 8.911], [3.838, 4.085, 7.565], [3.436, 8.586, 15.24], [3.655, 8.147, 11.461], [0.274, 1.742, 5.797], [8.562, 3.232, 12.005], [1.998, 3.208, 15.059], [6.728, 1.001, 6.294], [0.624, 3.317, 6.042], [1.121, 10.417, 14.41], [7.728, 6.899, 9.577], [9.544, 0.057, 10.476], [6.477, 1.127, 7.922], [5.757, 0.226, 9.074], [0.529, 4.244, 12.369], [6.927, 10.08, 9.999], [7.836, 0.595, 12.286], [6.797, 8.0, 7.312], [0.788, 3.375, 9.173], [1.538, 8.068, 5.724], [9.853, 0.628, 7.992], [2.889, 5.972, 6.052], [6.051, 10.086, 5.871], [2.542, 6.989, 11.371], [0.922, 1.808, 9.59], [4.785, 4.361, 5.148], [4.77, 1.085, 10.024], [2.19, 4.029, 9.614], [4.668, 1.671, 11.55], [0.145, 0.411, 9.369], [9.567, 6.902, 5.504], [10.024, 4.01, 9.951], [3.09, 2.081, 15.507], [7.944, 6.934, 11.181], [9.976, 4.324, 5.472], [4.895, 9.647, 8.192], [7.15, 6.618, 8.105], [6.222, 2.207, 5.311], [1.854, 6.889, 12.828], [1.409, 7.202, 10.227], [7.487, 4.775, 5.038], [0.604, 3.731, 7.596], [3.409, 4.463, 6.031], [5.507, 8.925, 6.874], [6.265, 3.812, 5.597], [7.475, 2.166, 12.57], [1.718, 9.66, 13.125], [0.049, 7.833, 7.893], [4.497, 2.606, 14.914], [2.859, 7.511, 6.492], [8.317, 8.491, 11.569], [9.984, 9.557, 5.893], [8.191, 10.546, 15.869], [9.77, 0.587, 6.385], [9.361, 3.733, 21.807], [2.368, 8.984, 21.814], [7.611, 10.398, 22.293], [4.111, 1.338, 23.822], [0.606, 5.059, 20.18], [0.534, 0.937, 18.568], [2.48, 3.872, 19.711], [5.863, 2.485, 23.395], [4.615, 9.367, 17.957], [9.741, 4.787, 17.955], [4.117, 9.029, 23.773], [0.702, 3.954, 16.486], [9.794, 3.871, 15.172], [2.364, 6.262, 22.005], [7.614, 6.589, 23.817], [0.659, 7.738, 19.95], [7.613, 5.148, 22.291], [2.364, 3.734, 21.81], [1.997, 4.8, 17.982], [5.866, 3.731, 21.808], [4.112, 10.397, 22.296], [4.038, 5.841, 14.498], [9.363, 8.982, 21.811], [0.65, 6.372, 18.522], [0.614, 6.589, 23.819], [5.862, 1.011, 22.007], [7.613, 1.339, 23.817], [5.311, 7.009, 16.654], [6.166, 3.058, 15.973], [5.6, 8.58, 13.94], [9.362, 2.486, 23.392], [4.114, 3.78, 23.767], [4.196, 4.88, 20.172], [2.365, 7.733, 23.397], [2.364, 1.012, 22.006], [0.612, 1.34, 23.82], [4.115, 6.587, 23.818], [0.89, 2.598, 19.572], [7.28, 7.265, 19.399], [3.855, 2.448, 19.634], [0.613, 10.399, 22.295], [4.114, 5.148, 22.291], [9.323, 8.807, 19.696], [7.652, 9.992, 20.128], [4.193, 0.881, 18.371], [5.699, 3.532, 19.695], [7.598, 4.467, 19.956], [2.219, 7.525, 17.91], [4.196, 7.63, 19.912], [5.864, 7.734, 23.393], [2.363, 2.485, 23.395], [0.612, 9.03, 23.77], [5.81, 8.733, 19.634], [6.151, 1.619, 19.148], [9.023, 1.85, 19.13], [9.363, 1.009, 22.005], [2.612, 8.755, 19.636], [5.862, 8.983, 21.808], [7.639, 0.783, 18.056], [4.188, 10.22, 20.204], [5.864, 6.26, 22.002], [0.332, 10.22, 20.204], [7.611, 9.031, 23.767], [9.545, 10.057, 18.046], [7.613, 3.782, 23.769], [2.274, 10.45, 18.452], [0.61, 3.781, 23.766], [0.613, 5.149, 22.292], [9.364, 7.734, 23.396], [9.364, 6.261, 22.005], [7.735, 7.565, 15.658], [9.47, 3.672, 19.679], [3.133, 2.111, 17.124], [5.764, 9.318, 16.059], [3.645, 9.214, 13.148], [7.258, 6.101, 17.554], [9.507, 7.475, 17.894], [7.377, 2.363, 14.194], [6.17, 6.476, 14.138], [5.848, 4.156, 17.753], [10.678, 1.972, 16.805], [3.327, 5.508, 11.31], [2.126, 4.932, 13.606], [0.412, 9.351, 15.445], [10.501, 1.023, 14.066], [1.509, 5.79, 15.634], [7.106, 9.224, 17.787], [3.242, 6.929, 16.19], [6.866, 4.917, 15.502], [9.204, 1.974, 15.231], [2.507, 0.644, 15.008], [7.867, 2.429, 16.828], [6.676, 6.475, 12.073], [9.188, 8.881, 16.3], [4.346, 0.478, 12.564], [5.656, 0.99, 16.766]]}, "run_times": ["melt and quench of 2 cells with the learned potential PET-MAD, 64 runs (168 atoms): 3,961 to 6,236 s each on 4 vCPUs (AMD EPYC, Intel Xeon).", "r²SCAN relaxation, 126 runs (168 atoms): 419 to 7,261 s each on 16 vCPUs (AMD EPYC, Intel Xeon).", "HSE06 single point, 4 runs (168 atoms): 572 to 2,660 s each on 16 vCPUs (AMD EPYC, Intel Xeon).", "r²SCAN relaxation, with no result as it passed its time limit: 21,604 s on 16 vCPUs (AMD EPYC)."]}